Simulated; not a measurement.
{"formula": "LaHf2Ni9", "space_group": "R-3m", "property": "magnetic moments under pressure", "method": {"name": "r²SCAN, from cells of slightly less and more volume with the shape and atoms relaxed, at 0 K", "program": "dft", "known_error": "In our tests of r²SCAN on three strongly magnetic metals, the net moment's fall with pressure was within 12% of the measured one in two of them, but three times too small in YFe₂, and in 29 crystals whose d ln m/d ln V was 1 or more, another meta-GGA found no magnetic order in half, and typically differed by a factor of two in the rest."}, "notes": ["The values leave out spin–orbit coupling."], "caution": "The crystal's structure or ground state is in some doubt; see the notes after the results.", "values": {"log_moment_slope_with_log_volume": 4.2, "hydrostatic_bulk_modulus_GPa": 171}, "structure": {"cell": {"a": 4.884, "c": 23.662}, "sites": [["La", "3a", 0, 0, 0], ["Hf", "6c", 0, 0, 0.1416], ["Ni", "3b", 0, 0, 0.5], ["Ni", "6c", 0, 0, 0.3334], ["Ni", "18h", 0.164, 0.836, 0.2461]], "relaxed_in": "r²SCAN", "starting_structure": "a calculated one from the Alexandria database"}, "ground_state": {"method": "r²SCAN", "program": "dft", "energy_above_hull_meV_per_atom": 54, "magnetic_order": "ferromagnetic", "kind_of_order_is_decided_in_this_method": false}, "notes_on_the_results": {"notes": ["With 2% less and more volume (steps of 0.02 in ln V), and the shape and atoms relaxed, in the same magnetic order, the pressure changes by +3.57 and −3.26 GPa, which is a bulk modulus of 171 GPa. Each 1% of volume changes a by 0.34% and c by 0.32%.", "The integral of the spin density's size, which is 0.09 μB per atom, changes by −8.52% when squeezed and by +8.29% when stretched, so d ln m/d ln V is 4.20. The net moment changes by −0.029 and +0.026 μB per formula unit.", "The remaining notes are on the crystal's structure and ground state.", "The magnetic order is undecided, since the lowest states are too close to rank with confidence. DFT often gives a metal weak moments that the real one lacks, so this one's may not be real."]}, "run_times": {"this_property": ["r²SCAN relaxation in a fixed cell, 5 runs (12 atoms, 500 k-points, spin-polarised): from 28 s (2 steps) to 71 s (4 steps) on 16 vCPUs (Intel Xeon), summing to 3.6 min."]}}